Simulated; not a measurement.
{"formula": "KNbS2", "space_group": "P6_3/mmc", "property": "point defect", "of": {"defect": "O on S's site"}, "method": {"name": "HSE06 supercell at one k-point, with the atoms held where r²SCAN left them after a search in PBEsol, and corrected for its size", "program": "VASP 6.6.1, with our DFT code for the band gap and the permittivities, and pydefect 0.10.1 for the correction"}, "notes": ["Charges from +2 to −2 were calculated, in a supercell of 72 atoms whose images lie 10.4 Å apart. There, at one mean-value k-point, away from Γ, VASP relaxed 15 defect structures with PBEsol, and then, with r²SCAN, the best at each charge that the defect held. A relaxation stops, often at its first step in the second functional, once it is predicted to gain under 4 meV more in the first or 8 meV in the second, and that gain is counted. One that runs out of steps may have up to 50 meV left. The size correction (after Kumagai and Oba) uses a static permittivity of 7.4 to 13.8 by axis.", "VASP then ran HSE06 on one of the defect's structures and on the perfect cell, with the atoms held. Those are the states that were stable in r²SCAN or might become so, and the hybrid hasn't tested any other charge. The valence-band top is the perfect cell's highest level, moved by r²SCAN's step from its k-point to the true top, and the gap of 1.3 eV is HSE06's by our DFT code.", "An electron that might trap itself beside it wasn't sought. Only the nearest neighbours are listed, so longer bonds may be left out."], "caution": "Some of these results are doubtful; see the notes after them.", "structure": {"cell": {"a": 3.463, "c": 15.542}, "sites": [["K", "2a", 0, 0, 0], ["Nb", "2b", 0, 0, 0.25], ["S", "4f", "1/3", "2/3", 0.1512]], "relaxed_in": "r²SCAN", "starting_structure": "a calculated one from the Materials Project"}, "values": {"host_band_gap_eV": 1.29, "stable_charges": [0], "transition_levels": []}, "ground_state": {"method": "r²SCAN", "program": "our DFT code", "energy_above_hull_meV_per_atom": 0, "magnetic_order": "none"}, "notes_on_the_results": {"notes": ["The defect is neutral at every Fermi level, with no level found in the gap. No positive state was found to be stable in the gap. No negative state was found to be stable in the gap.", "Counting from the valence-band top, the study from r²SCAN's energies, in the same gap, has no level in the gap.", "At a charge of 0, it has 3 Nb at 2.21 Å and 1 S at 2.79 Å, where S had 3 Nb at 2.52 Å and 1 S at 3.07 Å, and lies 0.4 Å off the site.", "Another form of this crystal is 5 meV per atom lower, so this one may be unstable to a distortion that this supercell can't hold.", "The remaining notes are on the crystal's structure and ground state.", "At its size, the gap in r²SCAN is typically 20 to 40% too narrow, by our tests, and can be under half the real one."], "on_the_method": {"known_error": "This sort of defect wasn't checked systematically, but donors' levels deeper than 0.1 eV were 0.3 eV from measured ones on average, and anion vacancies' 0.5 eV."}}, "run_times": {"this_property": ["Our DFT code, r²SCAN single point (8 atoms, 98 k-points): 5 s on 4 vCPUs (Intel Xeon).", "Our DFT code, HSE06 single point with band energies (8 atoms, 128 k-points, bands at 5 k-points): 59 s on 16 vCPUs (Intel Xeon).", "Our DFT code, r²SCAN single point with band energies (8 atoms, 162 k-points, bands at 4 k-points): 7 s on 4 vCPUs (Intel Xeon).", "Our DFT code, r²SCAN DFPT Γ-point phonons, permittivity and Born charges with their ground state (8 atoms, 162 k-points, further k-points of its own for the field's response): 16 s on 16 vCPUs (AMD EPYC).", "pydefect, finite-size charge corrections, 12 runs: 2 to 3 s each on 4 vCPUs, summing to 32 s.", "Its runs, timed or not, include those on the perfect crystal, and the semilocal search for the defect's structures."]}}